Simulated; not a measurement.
{"formula": "WN", "space_group": "Cm", "property": "surface energy and work function", "of": {"face": "(2 0 -1)", "terminations": ["N, with N at 0.74 Å and W at 1.05 Å beneath it as cut", "W, with W at 0.73 Å and N at 1.04 Å beneath it as cut"]}, "method": {"name": "r²SCAN on a slab", "program": "dft", "known_error": "In our r²SCAN tests, work functions were 0.2 eV too low on average and up to 0.7 (37 faces of 16 crystals), and five elements' mean surface energies within 21% of measurement; compounds' are untested."}, "notes": ["The surface stress is rough: in our test on one face of a metal, it went from 0.8 to 1.9 N/m with the mesh and the thickness.", "The cut breaks 20.7 W–N (2.09 to 2.19 Å) and 13.8 W–W (2.81 Å) bonds per nm², for the two new faces together.", "The slab's two sides differ, so its energy and stress are their means, and any pair of numbers is in the order of the terminations.", "The slab is bare and stoichiometric. A learned potential (PET-OMat) chose its cut and starting positions, from which r²SCAN relaxed it, with its middle held. A reconstruction may have been missed, and no other thickness was tried.", "The values leave out spin–orbit coupling."], "structure": {"cell": {"a": 7.153, "b": 2.914, "c": 4.268, "beta": 101.79}, "sites": [["W", "2a", 0, 0, 0], ["W", "2a", 0.3475, 0, 0.4525], ["N", "2a", 0.0587, 0, 0.5245], ["N", "2a", 0.7272, 0, 0.1075]], "relaxed_in": "r²SCAN", "starting_structure": "a calculated one from the Open Quantum Materials Database", "slab": {"atoms": 20, "thickness_A": 15.0, "surface_cell": {"a": 2.91, "b": 5.19, "gamma": 73.7}}}, "values": {"mean_surface_energy_J_per_m2": 3.04, "work_function_eV": [5.74, 4.92], "mean_tensile_surface_stress_averaged_over_directions_N_per_m": 0.9, "outer_atoms_move_out_from_slab_middle_A": [{"N": -0.25}, {"W": -0.08}]}, "measured": ["Measured on WN (phase not stated): work function 5 eV (capacitor top electrode material).", "Measured on WN (phase not stated): work function 5 eV."], "ground_state": {"method": "r²SCAN", "program": "dft", "energy_above_hull_meV_per_atom": 31, "magnetic_order": "none"}, "notes_on_the_results": {"notes": ["The remaining notes are on the crystal's structure and ground state.", "The crystal lies 31 meV per atom above another structure of this formula, one from OQMD in space group Pm-3m."]}, "run_times": {"this_property": ["The learned potential PET-OMat, first guess at the structure, which DFT may not use (4 atoms): 6 s on 4 vCPUs (AMD EPYC).", "The learned potential PET-OMat, screening and relaxations of candidate slabs, 3 runs (at most 112 atoms): from 29 s (1 face) to 2.7 min (13 faces) on 16 vCPUs, summing to 3.8 min.", "r²SCAN relaxation in a fixed cell, 3 runs (cell with vacuum, 6 steps): from 24 s (16 atoms, 169 k-points) to 30 s (20 atoms, 91 k-points) on 16 vCPUs (AMD EPYC), summing to 79 s.", "r²SCAN single point, 6 runs: from 12 s (4 atoms, 4,693 k-points) to 41 s (20 atoms, 209 k-points, cell with vacuum) on 16 vCPUs (AMD EPYC), summing to 2.2 min.", "Together these used 2.0 vCPU-hours.", "These runs were for 3 cuts of its faces together."]}}